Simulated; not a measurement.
{"subject": "Diffusion of one Mo adatom at a B step (with a triangular microfacet) of Rh(111)", "series": ["Adatoms at a B step (with a triangular microfacet) of Rh(111), in which the adatom changes", "Mo adatoms at a B step (with a triangular microfacet) of metals' close-packed faces, in which the substrate's metal changes"], "substrate": "The cell has Rh₉₆ and one adatom, in 10.69 × 12.54 Å at 90°, and is 24.7 Å high. It was cut from the fcc crystal (a = 3.780 Å in PBEsol), with close-packed rows along x, and its lowest 48 atoms are held. The slab is the vicinal (3 3 2) face, whose straight steps have no kinks and lie only five or six rows apart. The clean slab was relaxed in each semilocal method, also from one random shake, which found nothing lower by over 0.02 eV. No other reconstruction was tried, whatever the real face does.", "method": {"PBEsol": "Plane-wave PAW in the DFT code, with a cutoff of 420 eV (the middle of a smooth one), 3 × 3 k-points centred on Γ, Gaussian smearing of 0.15 eV extrapolated to zero, and a dipole correction. Spin is collinear, with a free moment. Each site and saddle is converged to 0.03 eV/Å on DFT's own forces, and each saddle's DFT curvature along its path is negative or nearly zero, unless a doubt says otherwise. Forces had an SCF tolerance of 1e-6 eV an atom, which is looser than the default. Each energy had the default, and the program's search for lower electronic states. In a magnetic slab that search keeps the order of the slab's moments.", "r²SCAN+rVV10": "Converged in the same way at its own lattice constant (+0.2%), with a cutoff of 450 eV. Its points began at PBEsol's, and it had no search of its own for other sites or paths.", "RPBE": "Converged in the same way at its own lattice constant (+1.9%), with a cutoff of 420 eV. Its points began at PBEsol's, and it had no search of its own for other sites or paths.", "search": "The learned potential PET-MAD-S v1.6.0, corrected to this case's 32 PBEsol points, proposed the structures. From 19 unlike places it found 7 sites and traced 4 paths between sites, and 2 exchanges with one surface atom, of which DFT followed the lowest if it came within about 0.6 eV of the hops. Every energy here is DFT's, but which sites a saddle joins, and the stability of each point in other directions, rest on that corrected potential.", "left_out": "The energies have no zero-point or thermal part, and no spin–orbit coupling. The cell is neutral, and the surface has no defects but those named."}, "known_errors": ["Against 5 measured barriers along steps, r²SCAN+rVV10's median error is 35% (0.27 eV), and against 10 measured Ehrlich–Schwoebel barriers it is 0.15 eV (120% of their mean size), with 0.68 eV the worst. PBEsol's are 39% and 136%, and RPBE's 30% and 98%. Always guessing the median measured value would err by 18% and 0.05 eV (44%), so both miss our marks. It was noticed afterwards that one measured descent probably counts from a trap at the step's brink. Counted so, r²SCAN+rVV10's median error falls to 0.10 eV (85%), which still misses. Real steps have kinks, at which descent can be easier. On flat faces, mostly of metals, r²SCAN+rVV10's barriers have a median error of 26% against 87 measurements, which misses our mark of 20%.", "Against 26 measured adsorption energies of metal atoms, nearly all on metals, r²SCAN+rVV10's median error is 26% (0.53 eV; always guessing the measured median gives 15%), and it binds too strongly in 21. That misses our mark of 10%.", "A harder search from other starts, begun on another potential, was made for 7 random cases of this sort (1 slower one had not ended, and may do worse). It changed none of 27 barriers by over 0.03 eV, and 1 more had a value in only one of the searches. Rearranged structures are only met by chance, and it met one over 0.1 eV below the usual search's lowest in none of those cases.", "In 4 random cases at steps, one more layer with a finer k-mesh and more vacuum changed barriers by a mean of 0.02 eV (4% of their mean size) and at most 0.05 eV, and adsorption energies by a mean of 0.01 eV (1% or less of their mean size) and at most 0.01 eV. It changed one case's Ehrlich–Schwoebel barriers by more, from +0.09 to -0.06 eV by a hop, and from -0.07 to -0.16 by exchange. Wider terraces weren't tried. "], "meanings": "An adsorption energy is from the clean slab and the free atom, and is negative where the atom binds. The terrace's hop runs along the step, between the first and second rows behind the edge's own. A barrier for descending counts from the lowest site at the brink, or from the terrace's if the brink has none. An Ehrlich–Schwoebel barrier is the descent's saddle less that of the terrace's hop. In an exchange the adatom takes the place of an atom of the edge, and pushes it out to the step's foot. Exchange on the terrace and along the foot isn't covered, though on some (100) faces it is the terrace's easier move.", "doubts": ["Some of these results are doubtful; see the notes after them."], "energies_eV": {"barrier for hopping on the terrace": {"PBEsol": 0.436, "r²SCAN+rVV10": 0.443, "RPBE": 0.403}, "barrier for hopping along the step's foot": {"PBEsol": 0.554, "r²SCAN+rVV10": 0.529, "RPBE": 0.45}, "barrier for descending by a hop": {"PBEsol": 0.68, "r²SCAN+rVV10": 0.54, "RPBE": 0.616}, "Ehrlich–Schwoebel barrier, by a hop": {"PBEsol": 0.805, "r²SCAN+rVV10": 0.639, "RPBE": 0.675}, "barrier for descending by exchange": {"PBEsol": 0.051, "r²SCAN+rVV10": 0.056, "RPBE": 0.068}, "Ehrlich–Schwoebel barrier, by exchange": {"PBEsol": 0.177, "r²SCAN+rVV10": 0.154, "RPBE": 0.128}, "energy at the step's foot, from the terrace": {"PBEsol": -0.96, "r²SCAN+rVV10": -0.933, "RPBE": -0.75}, "adsorption energy at the step's foot": {"PBEsol": -6.625, "r²SCAN+rVV10": -5.522, "RPBE": -5.095}, "adsorption energy in the rearranged structure": {"PBEsol": -6.978}}, "agreement_between_methods": ["The barrier for hopping along the step's foot spans 0.104 eV among these 3 methods, or 20% of their mean size.", "The adsorption energy at the step's foot spans 1.530 eV among these 3 methods, or 27% of their mean size.", "Of descent by a hop and descent by exchange, descent by exchange is lower in PBEsol, r²SCAN+rVV10 and RPBE.", "They agree on the sign of each energy that more than one of them gives."], "rates_per_second": {"about": "At 25, 100, 250 and 400 °C, for crossing one copy of that saddle from the site that its barrier counts from, by transition-state theory with no tunnelling or recrossing. Every method takes PBEsol's prefactors, which treat the adatom alone, on a held slab, as a quantum harmonic oscillator. The prefactors haven't been checked against measurements, and an error of 0.1 eV in a barrier changes a rate 49-fold at 25 °C and 5.6-fold at 400 °C.", "hopping on the terrace": {"prefactor": "3.4e12, 3.4e12, 3.4e12, 3.4e12 (from vibrations of 4.1, 4.2 and 7.5 THz at the site, and 5.2 and 7.3 THz across the saddle)", "PBEsol": "1.5e5, 4.4e6, 2.1e8, 1.9e9", "r²SCAN+rVV10": "1.1e5, 3.6e6, 1.8e8, 1.6e9", "RPBE": "5.3e5, 1.2e7, 4.5e8, 3.3e9", "fastest_over_slowest": "4.7, 3.5, 2.4, 2"}, "hopping along the step's foot": {"prefactor": "1.6e12, 1.6e12, 1.6e12, 1.6e12 (from vibrations of 2.4, 3.7 and 6.5 THz at the site, and 5.7 and 6.2 THz across the saddle)", "PBEsol": "6.8e2, 5.2e4, 7.3e6, 1.1e8", "r²SCAN+rVV10": "1.8e3, 1.1e5, 1.3e7, 1.7e8", "RPBE": "3.9e4, 1.3e6, 7.3e7, 6.8e8", "fastest_over_slowest": "57, 25, 10, 6"}, "descending by a hop": {"prefactor": "4.2e12, 4.1e12, 4.1e12, 4.1e12 (from vibrations of 4.5, 4.7 and 6.9 THz at the site, and 5.2 and 6.8 THz across the saddle)", "PBEsol": "1.3e1, 2.7e3, 1.2e6, 3.3e7", "r²SCAN+rVV10": "3.1e3, 2.1e5, 2.6e7, 3.7e8", "RPBE": "1.6e2, 2.0e4, 4.8e6, 1.0e8", "fastest_over_slowest": "2.3e2, 78, 22, 11"}, "descending by exchange": {"prefactor": "3.4e12, 3.4e12, 3.4e12, 3.4e12 (assumed to be that for hopping on the terrace, so these rates may be tenfold off or more)", "note": "The barrier is under 3 kT from 25 °C in PBEsol, r²SCAN+rVV10 and RPBE. The motion is then no longer by separate hops, and the rate is only a scale.", "PBEsol": "4.7e11, 7.0e11, 1.1e12, 1.4e12", "r²SCAN+rVV10": "3.9e11, 6.0e11, 9.8e11, 1.3e12", "RPBE": "2.4e11, 4.1e11, 7.5e11, 1.1e12", "fastest_over_slowest": "1.9, 1.7, 1.5, 1.3"}}, "sites_and_saddles_in_PBEsol": {"terrace site": {"nearest_neighbours_A": "1 Rh at 2.28, 2 Rh at 2.29", "distance_beyond_the_edge's_row_A": -3.77, "height_over_the_edge's_row_A": 1.72, "most_displaced_atom_of_the_slab": "Rh, by 0.17 Å", "adatom's_Bader_charge_e": 0.7, "adatom's_Hirshfeld_moment_muB": 0.0, "change_in_the_work_function_eV": -0.58, "atoms_around_the_adatom_A": "Mo 0.00 0.00 0.00; Rh 0.00 1.91 -1.26; Rh -1.44 -0.53 -1.69; Rh 1.44 -0.53 -1.69; Rh 0.00 -2.77 -2.15; Rh 2.69 1.81 -1.37; Rh -2.69 1.81 -1.37; Rh 0.00 0.67 -3.74"}, "saddle on the terrace": {"energy_over_the_terrace_site_eV": 0.436, "nearest_neighbours_A": "1 Rh at 2.22, 1 Rh at 2.23, 1 Rh at 2.64", "distance_beyond_the_edge's_row_A": -3.33, "height_over_the_edge's_row_A": 1.69, "most_displaced_atom_of_the_slab": "Rh, by 0.25 Å", "adatom's_Bader_charge_e": 0.69, "adatom's_Hirshfeld_moment_muB": 0.0, "change_in_the_work_function_eV": -0.55, "adatom's_rough_share_of_the_motion_along_the_path": 0.88, "atoms_around_the_adatom_A": "Mo 0.00 0.00 0.00; Rh 0.83 1.56 -1.34; Rh -0.74 -1.06 -1.82; Rh -1.91 1.31 -1.27; Rh 2.03 -0.89 -1.71; Rh 0.71 0.23 -3.77; Rh -0.61 3.66 -1.07; Rh -3.34 -0.92 -1.81; Rh 0.71 -3.21 -2.21; Rh 3.43 1.39 -1.42"}, "site at the brink": {"energy_over_the_terrace_site_eV": 0.562, "nearest_neighbours_A": "1 Rh at 2.25, 2 Rh at 2.26", "distance_beyond_the_edge's_row_A": -0.65, "height_over_the_edge's_row_A": 1.52, "most_displaced_atom_of_the_slab": "Rh, by 0.29 Å", "adatom's_Bader_charge_e": 0.69, "adatom's_Hirshfeld_moment_muB": 0.0, "change_in_the_work_function_eV": -0.47, "atoms_around_the_adatom_A": "Mo 0.00 0.00 0.00; Rh 0.00 -1.50 -1.67; Rh 1.52 1.10 -1.27; Rh -1.51 1.10 -1.27; Rh 2.68 -1.31 -1.71; Rh -2.68 -1.31 -1.71; Rh 1.32 -0.14 -3.66; Rh -1.32 -0.14 -3.67; Rh 0.00 2.16 -3.25"}, "saddle of the descent by a hop": {"energy_over_the_terrace_site_eV": 1.241, "nearest_neighbours_A": "2 Rh at 2.20", "distance_beyond_the_edge's_row_A": 0.84, "height_over_the_edge's_row_A": 1.46, "most_displaced_atom_of_the_slab": "Rh, by 0.15 Å", "adatom's_Bader_charge_e": 0.58, "adatom's_Hirshfeld_moment_muB": 1.06, "cell's_moment_muB": 0.88, "change_in_the_work_function_eV": -0.6, "adatom's_rough_share_of_the_motion_along_the_path": 0.98, "atoms_around_the_adatom_A": "Mo 0.00 0.00 0.00; Rh 1.48 -0.55 -1.54; Rh -1.48 -0.55 -1.54; Rh 0.00 -2.76 -1.90; Rh 0.00 0.68 -3.43; Rh 2.70 -2.81 -1.93; Rh -2.70 -2.81 -1.93; Rh -4.05 -0.57 -1.58; Rh 4.05 -0.57 -1.58"}, "saddle of the descent by exchange": {"energy_over_the_terrace_site_eV": 0.613, "nearest_neighbours_A": "1 Rh at 2.21, 1 Rh at 2.24, 1 Rh at 2.38", "distance_beyond_the_edge's_row_A": -0.71, "height_over_the_edge's_row_A": 1.5, "most_displaced_atom_of_the_slab": "Rh, by 0.51 Å", "adatom's_Bader_charge_e": 0.69, "adatom's_Hirshfeld_moment_muB": 0.0, "change_in_the_work_function_eV": -0.48, "adatom's_rough_share_of_the_motion_along_the_path": 0.63, "atoms_around_the_adatom_A": "Mo 0.00 0.00 0.00; Rh -1.15 1.42 -1.25; Rh 0.45 -1.42 -1.68; Rh 1.79 0.97 -1.23; Rh -2.27 -1.22 -1.62; Rh -0.93 -0.07 -3.58; Rh 3.10 -1.29 -1.69; Rh 0.40 2.22 -3.24; Rh -3.68 1.01 -1.37; Rh 1.72 -0.08 -3.68"}, "site at the step's foot": {"energy_over_the_terrace_site_eV": -0.96, "nearest_neighbours_A": "1 Rh at 2.43, 2 Rh at 2.44, 2 Rh at 2.52", "distance_beyond_the_edge's_row_A": 2.28, "height_over_the_edge's_row_A": -0.15, "most_displaced_atom_of_the_slab": "Rh, by 0.17 Å", "adatom's_Bader_charge_e": 0.76, "adatom's_Hirshfeld_moment_muB": 0.0, "change_in_the_work_function_eV": -0.2, "atoms_around_the_adatom_A": "Mo 0.00 0.00 0.00; Rh 0.00 -1.04 -2.19; Rh 1.36 1.23 -1.62; Rh -1.36 1.23 -1.62; Rh 1.34 -2.12 -0.21; Rh -1.34 -2.12 -0.21; Rh 2.70 -1.01 -2.12; Rh -2.70 -1.01 -2.12; Rh 0.00 3.54 -1.35"}, "saddle along the step's foot": {"energy_over_the_terrace_site_eV": -0.406, "nearest_neighbours_A": "1 Rh at 2.27, 1 Rh at 2.30, 2 Rh at 2.46", "distance_beyond_the_edge's_row_A": 1.98, "height_over_the_edge's_row_A": -0.29, "most_displaced_atom_of_the_slab": "Rh, by 0.37 Å", "adatom's_Bader_charge_e": 0.76, "adatom's_Hirshfeld_moment_muB": 0.0, "change_in_the_work_function_eV": -0.18, "adatom's_rough_share_of_the_motion_along_the_path": 0.78, "atoms_around_the_adatom_A": "Mo 0.00 0.00 0.00; Rh 0.00 -2.26 0.20; Rh 0.00 1.67 -1.58; Rh 1.37 -0.76 -1.90; Rh -1.37 -0.76 -1.90; Rh 2.67 -2.00 -0.01; Rh -2.67 -2.00 -0.01; Rh 2.68 1.54 -1.56; Rh -2.68 1.54 -1.56; Rh 0.00 -3.07 -2.36; Rh 0.00 0.37 -3.99"}, "rearranged structure": {"energy_over_the_terrace_site_eV": -1.314, "nearest_neighbours_A": "1 Rh at 2.39, 1 Rh at 2.51, 1 Rh at 2.54, 1 Rh at 2.57, 1 Rh at 2.63, 1 Rh at 2.65, 1 Rh at 2.69, 1 Rh at 2.72", "distance_beyond_the_edge's_row_A": 0.11, "height_over_the_edge's_row_A": -0.05, "most_displaced_atom_of_the_slab": "Rh, by 2.48 Å, with its neighbours 1 Mo at 2.39, 1 Rh at 2.54, 1 Rh at 2.60, 1 Rh at 2.67 Å", "adatom's_Bader_charge_e": 0.87, "adatom's_Hirshfeld_moment_muB": 0.0, "change_in_the_work_function_eV": -0.12, "atoms_around_the_adatom_A": "Mo 0.00 0.00 0.00; Rh -1.14 2.05 0.47; Rh 1.32 1.13 -1.81; Rh -0.01 -1.17 -2.26; Rh -1.36 1.12 -1.88; Rh 2.63 -0.10 0.05; Rh -1.34 -2.27 -0.29; Rh 1.33 -2.32 -0.30; Rh -2.72 -0.06 0.05; Rh 2.66 -1.17 -2.28; Rh -0.01 3.41 -1.44; Rh -2.70 -1.17 -2.29"}}, "clean_surface": {"work_function_eV": {"PBEsol": 5.09, "r²SCAN+rVV10": 5.02, "RPBE": 4.78}, "largest_Hirshfeld_moment_of_an_atom_muB": {"PBEsol": 0.0, "r²SCAN+rVV10": 0.73, "RPBE": 0.0}}, "free_atom": {"moment_muB": {"PBEsol": 6.0, "r²SCAN+rVV10": 6.0, "RPBE": 6.0}}, "notes_on_the_results": {"doubts": ["The search met a structure in which the atom has gone beneath the surface, or displaced or reacted with its atoms, and which is 0.35 eV lower in PBEsol. So any barriers are those of a metastable adatom. In PBEsol that structure is the exchange's end.", "The clean slab is magnetic in r²SCAN+rVV10 (up to 0.73 μB on an atom), but not in PBEsol and RPBE. That magnetism may be an error of the functional, which its values then carry."]}, "run_times": ["r²SCAN+rVV10 relaxation of a bulk metal in the DFT code (1 atoms): 9 s on 8 vCPUs (AMD EPYC).", "r²SCAN+rVV10 relaxation of a clean slab (96 atoms): 7,066 s on 16 vCPUs (AMD EPYC).", "PBEsol relaxation of a bulk metal in the DFT code (1 atoms): 8 s on 8 vCPUs (AMD EPYC).", "PBEsol relaxation of a clean slab, 2 runs (96 atoms): 196 to 647 s each on 16 vCPUs (AMD EPYC).", "search for sites and paths on the learned potential PET-MAD-S v1.6.0 (97 atoms): 361 s on 8 vCPUs (Intel Xeon).", "PBEsol single points that steer the search in the DFT code, 7 runs (97 atoms): 150 to 1,033 s each on 16 vCPUs (AMD EPYC, Intel Xeon).", "search for sites and paths on the learned potential PET-MAD-S v1.6.0, corrected to the DFT points so far, 3 runs (97 atoms): 383 to 430 s each on 8 vCPUs (AMD EPYC, Intel Xeon).", "PBEsol points that settle a minimum, and its search for lower states, in the DFT code, 4 runs (97 atoms): 567 to 2,527 s each on 16 vCPUs (AMD EPYC, Intel Xeon).", "PBEsol points that settle a saddle, and its search for lower states, in the DFT code, 4 runs (97 atoms): 704 to 1,760 s each on 16 vCPUs (AMD EPYC, Intel Xeon).", "PBEsol single point of a clean slab, with the search for lower states, in the DFT code (96 atoms): 812 s on 16 vCPUs (AMD EPYC).", "PBEsol states of a free atom in the DFT code (1 atoms): 10 s on 8 vCPUs (AMD EPYC).", "PBEsol single points for the adatom's vibrations in the DFT code, 6 runs (97 atoms): 275 to 895 s each on 16 vCPUs (AMD EPYC, AMD EPYC 9755, Intel Xeon).", "r²SCAN+rVV10 single point of a clean slab, with the search for lower states, in the DFT code (96 atoms): 1,578 s on 16 vCPUs (AMD EPYC).", "r²SCAN+rVV10 states of a free atom in the DFT code (1 atoms): 25 s on 8 vCPUs (AMD EPYC).", "r²SCAN+rVV10 points that settle a minimum, and its search for lower states, in the DFT code, 3 runs (97 atoms): 787 to 1,716 s each on 32 vCPUs (AMD EPYC, AMD EPYC 9755).", "r²SCAN+rVV10 points that settle a saddle, and its search for lower states, in the DFT code, 4 runs (97 atoms): 1,822 to 3,424 s each on 32 vCPUs (AMD EPYC 9755, Intel Xeon).", "RPBE relaxation of a bulk metal in the DFT code (1 atoms): 8 s on 8 vCPUs (AMD EPYC).", "RPBE relaxation of a clean slab, 2 runs (96 atoms): 241 to 549 s each on 16 vCPUs (AMD EPYC).", "RPBE single point of a clean slab, with the search for lower states, in the DFT code (96 atoms): 771 s on 16 vCPUs (AMD EPYC).", "RPBE states of a free atom in the DFT code (1 atoms): 9 s on 8 vCPUs (AMD EPYC).", "RPBE points that settle a minimum, and its search for lower states, in the DFT code, 3 runs (97 atoms): 496 to 1,282 s each on 16 vCPUs (AMD EPYC, Intel Xeon).", "RPBE points that settle a saddle, and its search for lower states, in the DFT code, 4 runs (97 atoms): 980 to 2,590 s each on 16 vCPUs (AMD EPYC, Intel Xeon)."]}